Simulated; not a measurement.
{"formula": "CsPbScF6", "space_group": "P312", "property": "orbital make-up of the electronic states", "method": {"name": "r²SCAN, with Löwdin's projections of the states", "program": "our DFT code", "known_error": "In our tests on 61 crystals, our DFT code and VASP agreed within 0.05 eV on a centre and 1 point on a share nine times in ten, but another choice of orbitals often changes a share by 10 to 60% of itself, and typically moves a centre by 0.1 eV, or by 0.3 for an early metal's d and 0.7 for a metal's p."}, "notes": ["Our DFT code projects the states on free atoms' orbitals, made orthogonal by Löwdin's method, and our own script averages over energy, so counts and shares are approximate.", "A shell's centre is the mean energy of the middle 80% of its filled states, over all its element's atoms, and its marks are the means around their 10% and 90% points. Its count includes its share of the bonds, so a formally empty shell has one too.", "What a shell has below the lowest energy that is counted, as in the 2s bands of N, O and F, is left out, so its count can be short.", "Energies are from the valence-band top, and states are counted down to −12 eV, or −17 for Cs 5p and Pb 6s. A shell may have gaps between its marks, so its centre is a mean and needn't be a level. Weight in a distant band can pull a mark far out, and the centre too.", "The shares of the highest filled and the lowest empty state are means over any states that are degenerate with them. Those within 0.3 eV can differ, since a flatter band nearby can outweigh that state.", "The rest of the states lies in shells that aren't named, such as most elements' outer s, or in no orbital, as between the atoms. Most metals' empty p shells aren't projected on, so their neighbours' counts and shares take in part of that weight.", "The empty d shell of Cs isn't projected on, so the other atoms' shares take in part of that weight.", "The d shell of Sc is wide enough to take in part of the neighbours' states, so its weight in the filled states can be too high.", "These states are calculated without spin–orbit coupling, which would split Cs 5p and Pb 6p.", "The remaining notes are on the crystal's structure and ground state.", "The gap of a halide in r²SCAN is typically 25 to 35% too narrow, by our tests.", "With spin–orbit coupling a gap in r²SCAN is usually too narrow, so it needn't be nearer the real one than the gap without."], "values": {"filled_shells": {"Cs 5p": {"electrons_per_atom": 6.0, "centre_eV": -5.3, "lower_mark_eV": -5.3, "upper_mark_eV": -4.4}, "Pb 6s": {"electrons_per_atom": 1.9, "centre_eV": -4.2, "lower_mark_eV": -6.1, "upper_mark_eV": -0.1}, "Pb 6p": {"electrons_per_atom": 0.6, "centre_eV": -3.09, "lower_mark_eV": -3.5, "upper_mark_eV": -2.2}, "Sc 3d": {"electrons_per_atom": 1.0, "centre_eV": -2.95, "lower_mark_eV": -3.7, "upper_mark_eV": -2.1}, "F 2p": {"electrons_per_atom": 5.6, "centre_eV": -2.31, "lower_mark_eV": -3.4, "upper_mark_eV": -1.5}}, "shares_within_0.3_eV_of_the_valence_band_top_percent": {"F 2p": 63, "Pb 6s": 32, "Sc 3d": 2, "the rest": 3}, "shares_within_0.3_eV_of_the_conduction_band_bottom_percent": {"Pb 6p": 73, "F 2p": 7, "Sc 3d": 4, "the rest": 15}, "shares_of_the_highest_filled_state_percent": {"F 2p": 64, "Pb 6s": 33, "Sc 3d": 1, "the rest": 1}, "shares_of_the_lowest_empty_state_percent": {"Pb 6p": 65, "F 2p": 9, "the rest": 26}}, "structure": {"cell": {"a": 6.177, "c": 6.043}, "sites": [["Cs", "1a", 0, 0, 0], ["Pb", "1d", "1/3", "2/3", 0.5], ["Sc", "1f", "2/3", "1/3", 0.5], ["F", "6l", 0.4079, 0.0499, 0.3119]], "relaxed_in": "r²SCAN", "starting_structure": "a calculated one from the Alexandria database"}, "ground_state": {"method": "r²SCAN", "program": "our DFT code", "energy_above_hull_meV_per_atom": 63, "magnetic_order": "none"}, "notes_on_the_results": {"notes": ["The highest energy at which Cs 5p holds most of the states is −5.25 eV, and the next band begins 1.75 eV above that."]}, "run_times": {"this_property": ["Our DFT code, r²SCAN single point with density of states (9 atoms, 100 k-points, 1,089-point k-mesh for the density of states): 10 s on 16 vCPUs (AMD EPYC)."]}}